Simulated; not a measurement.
{"material": "amorphous SiO₂/largely crystalline HfO₂ with an oxide layer of 50% Cs and 50% Te", "family": "dipole layers between amorphous silica and largely crystalline hafnia", "design": {"dopant": "Te", "codopant": "Cs", "share": 50}, "added_cations_1e14_per_cm2": {"Cs": 3.63, "Te": 3.63}, "method": "Learned potentials made this structure. NEP89 quenched the two films, and PET-MAD relaxed them, and then, with every mass set to 25 u, melted the middle of the stack at 5000 K, held it at 3200 K for 4.5 ps, cooled it to 1400 K in 9 ps and then to 100 K, and relaxed it. r²SCAN at 500 eV (PAW, Γ point, dipole correction) then relaxed it for up to 12 steps, towards 0.12 eV/Å. Atoms tagged 0 stayed where the potentials put them, and those tagged 2 moved as one body. The undoped stacks' and crystalline oxides' values were calculated beforehand in the DFT code, with the same PAW files. A threshold shift is the vacuum step of a blank, which is the same stack with a layer of HfO₂, less this stack's.", "check_against_measurements": "This method missed its check: for six elements, differences between mean shifts were 0.32 V off, where 0.25 was allowed and predicting no change gives 0.44. That supports a large change's direction, and not its size. The other quantities are unchecked. No measured shift was compared for Cs. No measured shift was compared for Te.", "limits": "There is no silicon channel, gate metal or fixed charge, and the layer was put at the interface by hand. The potentials have no explicit long-range electrostatics. PET-MAD's energies favour large dipoles more than r²SCAN's do, so it probably exaggerates differences between layers. The slab's free faces can set its gap. The melt's height is fixed by an assumed volume for each oxide, which the added thickness mostly repeats.", "note": "This is one small glass. Its step scatters from glass to glass by 0.6 to 1.2 V, depending on the layer, so only the mean of many is a prediction. A state's shares are as the DFT code divides it among the atoms, and another division would give other shares.", "zero_of_the_shifts": "The blank only adds HfO₂ to HfO₂, which should shift nothing, yet its vacuum step lies 0.26 ± 0.05 V from that of the stack with no layer, for an unknown cause. So the zero of these shifts is unsure by about that much, and those from the blank were mostly more negative than the measured ones.", "threshold_shift_of_all_cells_V": {"mean": -1.445, "standard_error": 0.093, "cells": 127, "mean_from_the_stack_with_no_layer": -1.183}, "r2SCAN": {"vacuum_step_hafnia_less_silica_eV": -1.888, "slab_gap_eV": 3.221, "highest_filled_state_shares": {"Si": 0.02, "O": 0.76, "Hf": 0.02, "Cs": 0.0, "Te": 0.2}, "lowest_empty_state_shares": {"Si": 0.0, "O": 0.42, "Hf": 0.07, "Cs": 0.04, "Te": 0.47}, "threshold_shift_V": 0.272, "largest_force_left_eV_per_angstrom": 0.274, "dopants": {"Cs": {"effective_coordination_number": 6.75, "oxygen_bond_angstrom": 3.181, "share_of_its_oxygens_on_Si": 0.5, "share_of_its_oxygens_on_Hf": 0.41}, "Te": {"effective_coordination_number": 3.45, "oxygen_bond_angstrom": 1.953, "share_of_its_oxygens_on_Si": 0.0, "share_of_its_oxygens_on_Hf": 0.77}}, "Si_O_Si_bridges": 47, "oxygens_on_one_Si": 3, "O_O_bonds": 0}, "structure_from_the_learned_potentials": {"cell_angstrom": [10.5, 10.5, 30.0], "elements": "Si O Si O O O O O O Si O O O O Si Si O Si O Si O O O O Si O Si Si O O Si O O Si Si Si O O O Si O Si O O O Si Si Si Si O O O O O O O O O O O Si Si O O Si O O Si O O O O Hf O O O O O O O O O O O Hf Hf Hf O Hf O O O O O Hf Hf O O Hf O Hf O O O Hf O O O O Hf Hf O O Hf O O O O Hf Hf O O Hf Hf O O Hf O O Hf O O O Hf Hf O O O Hf O Hf O Hf O O O O O Cs Te Te Cs O O Te Cs O Cs O Te O O", "tags": "111010101100101011100001100001100000100110101101111001101110001000011100111121222112111212221112212122221211222122212111211211122111122112212222111111111111111111", "positions_angstrom": [[6.182, 9.61, 10.941], [10.262, 1.036, 10.253], [2.993, 9.157, 11.42], [9.895, 1.526, 6.173], [6.44, 3.238, 12.076], [2.95, 8.216, 5.451], [4.483, 9.112, 11.996], [3.954, 6.67, 8.876], [8.92, 2.733, 11.809], [9.801, 1.354, 11.797], [7.539, 0.433, 5.404], [5.524, 9.154, 5.376], [1.946, 7.863, 11.692], [8.316, 4.594, 7.816], [8.335, 9.245, 13.108], [4.426, 3.384, 8.699], [3.174, 2.307, 13.001], [7.275, 4.048, 8.957], [1.953, 2.287, 10.54], [0.412, 2.685, 6.716], [1.203, 8.597, 7.362], [1.874, 0.763, 8.34], [1.94, 2.366, 6.3], [7.756, 4.815, 10.321], [9.503, 6.23, 13.041], [10.326, 4.081, 6.151], [7.068, 9.426, 5.846], [8.041, 10.284, 8.446], [0.317, 2.795, 8.345], [5.656, 8.479, 9.866], [2.109, 1.631, 12.079], [9.375, 7.399, 7.396], [2.1, 6.208, 6.945], [9.219, 7.242, 5.779], [4.06, 9.236, 6.105], [2.875, 1.327, 7.15], [0.584, 1.747, 12.71], [3.12, 4.274, 8.37], [8.546, 5.795, 5.454], [7.891, 3.986, 11.737], [6.982, 9.062, 12.248], [1.636, 7.568, 6.172], [9.118, 7.806, 13.073], [5.764, 4.244, 8.345], [7.076, 2.564, 9.679], [5.949, 2.269, 10.817], [8.265, 1.59, 6.281], [4.276, 8.25, 9.086], [0.89, 7.064, 10.704], [4.578, 2.946, 10.253], [7.539, 10.083, 9.953], [0.289, 7.352, 5.246], [3.415, 0.221, 6.106], [0.042, 6.139, 11.766], [3.064, 9.034, 9.8], [9.588, 9.929, 8.11], [8.253, 5.17, 12.783], [5.711, 0.726, 11.173], [9.13, 0.035, 12.456], [7.849, 1.303, 7.86], [10.303, 8.498, 8.16], [2.657, 5.803, 8.42], [1.609, 6.014, 9.662], [7.112, 9.356, 7.478], [8.732, 4.411, 6.272], [4.313, 8.902, 7.657], [8.168, 8.371, 5.245], [0.979, 1.699, 9.374], [2.238, 0.003, 11.874], [0.018, 8.038, 9.726], [4.19, 2.051, 7.796], [7.878, 3.098, 5.78], [4.136, 10.212, 19.184], [4.196, 0.865, 21.076], [3.682, 5.355, 15.044], [6.653, 8.573, 18.611], [0.798, 4.468, 24.754], [6.953, 3.468, 19.773], [4.3, 4.468, 24.754], [0.799, 9.717, 24.755], [9.551, 2.059, 22.745], [0.559, 4.89, 17.297], [4.705, 4.395, 17.448], [7.799, 9.716, 24.754], [7.89, 10.26, 19.334], [4.155, 4.954, 19.357], [6.104, 7.462, 20.614], [4.301, 9.717, 24.755], [2.575, 7.594, 20.58], [6.05, 10.034, 22.935], [6.048, 2.061, 22.745], [9.551, 10.034, 22.934], [7.834, 6.163, 21.052], [9.601, 6.32, 19.126], [0.77, 4.921, 19.378], [2.549, 8.566, 24.326], [4.296, 7.276, 24.692], [0.824, 0.937, 21.005], [9.55, 3.317, 24.327], [7.747, 8.761, 20.8], [4.3, 5.902, 23.224], [7.802, 4.467, 24.755], [7.802, 7.275, 24.695], [4.301, 2.027, 24.702], [9.54, 7.588, 20.634], [2.549, 4.786, 22.936], [0.22, 10.397, 16.753], [0.86, 3.456, 20.92], [9.551, 4.781, 22.932], [6.05, 3.316, 24.328], [9.551, 8.566, 24.326], [2.509, 8.919, 18.94], [0.8, 7.275, 24.699], [4.301, 0.655, 23.229], [2.544, 7.312, 22.741], [2.559, 6.237, 19.106], [0.801, 2.026, 24.701], [0.803, 8.772, 20.778], [7.876, 5.107, 19.119], [9.574, 4.568, 16.141], [2.552, 2.064, 22.747], [4.266, 6.195, 21.096], [9.682, 2.294, 20.657], [2.55, 3.318, 24.33], [2.469, 3.744, 19.058], [7.855, 0.074, 17.184], [2.568, 2.322, 20.563], [6.051, 4.784, 22.937], [6.051, 7.31, 22.743], [5.96, 2.08, 20.672], [7.965, 5.146, 17.1], [0.821, 6.235, 21.065], [5.006, 7.153, 16.701], [7.801, 0.652, 23.228], [0.799, 5.904, 23.225], [5.987, 6.032, 19.189], [4.696, 9.825, 17.158], [7.8, 2.025, 24.697], [0.801, 0.654, 23.228], [4.454, 8.672, 20.517], [7.802, 5.901, 23.226], [9.553, 7.309, 22.743], [6.05, 8.567, 24.325], [2.551, 10.038, 22.938], [9.471, 2.608, 16.128], [9.561, 8.976, 19.023], [8.003, 9.565, 14.65], [10.036, 5.706, 14.495], [1.777, 7.53, 16.177], [5.27, 5.36, 15.938], [9.213, 0.585, 15.872], [3.623, 5.106, 12.14], [9.474, 3.811, 19.37], [9.509, 1.025, 19.138], [0.685, 10.105, 19.218], [5.117, 0.598, 14.086], [7.837, 1.082, 21.077], [2.345, 2.563, 16.174], [6.013, 0.659, 19.225], [6.196, 8.752, 16.785], [2.752, 1.103, 18.944], [4.366, 3.407, 20.662]]}, "structure_after_r2SCAN": {"cell_angstrom": [10.5, 10.5, 30.0], "elements": "Si O Si O O O O O O Si O O O O Si Si O Si O Si O O O O Si O Si Si O O Si O O Si Si Si O O O Si O Si O O O Si Si Si Si O O O O O O O O O O O Si Si O O Si O O Si O O O O Hf O O O O O O O O O O O Hf Hf Hf O Hf O O O O O Hf Hf O O Hf O Hf O O O Hf O O O O Hf Hf O O Hf O O O O Hf Hf O O Hf Hf O O Hf O O Hf O O O Hf Hf O O O Hf O Hf O Hf O O O O O Cs Te Te Cs O O Te Cs O Cs O Te O O", "tags": "111010101100101011100001100001100000100110101101111001101110001000011100111121222112111212221112212122221211222122212111211211122111122112212222111111111111111111", "positions_angstrom": [[6.167, 9.642, 10.964], [10.282, 1.073, 10.222], [3.009, 9.222, 11.4], [9.895, 1.526, 6.173], [6.492, 3.27, 12.075], [2.95, 8.216, 5.451], [4.504, 9.182, 11.976], [3.954, 6.67, 8.876], [8.992, 2.881, 11.733], [9.821, 1.474, 11.732], [7.539, 0.433, 5.404], [5.524, 9.154, 5.376], [1.958, 7.933, 11.681], [8.316, 4.594, 7.816], [8.394, 9.392, 13.065], [4.426, 3.384, 8.699], [3.173, 2.453, 12.945], [7.271, 4.093, 8.954], [1.985, 2.321, 10.495], [0.412, 2.685, 6.716], [1.203, 8.597, 7.362], [1.874, 0.763, 8.34], [1.94, 2.366, 6.3], [7.699, 4.906, 10.308], [9.507, 6.361, 12.961], [10.326, 4.081, 6.151], [7.068, 9.426, 5.846], [8.041, 10.284, 8.446], [0.317, 2.795, 8.345], [5.66, 8.469, 9.9], [2.127, 1.715, 12.042], [9.375, 7.399, 7.396], [2.1, 6.208, 6.945], [9.219, 7.242, 5.779], [4.06, 9.236, 6.105], [2.875, 1.327, 7.15], [0.603, 1.831, 12.659], [3.12, 4.274, 8.37], [8.546, 5.795, 5.454], [7.91, 4.082, 11.714], [6.961, 9.211, 12.331], [1.636, 7.568, 6.172], [9.115, 7.932, 12.908], [5.764, 4.244, 8.345], [7.126, 2.61, 9.679], [5.991, 2.316, 10.8], [8.265, 1.59, 6.281], [4.295, 8.251, 9.085], [0.916, 7.111, 10.685], [4.608, 2.982, 10.257], [7.53, 10.072, 9.95], [0.289, 7.352, 5.246], [3.415, 0.221, 6.106], [0.056, 6.187, 11.719], [3.09, 9.069, 9.789], [9.588, 9.929, 8.11], [8.271, 5.275, 12.754], [5.715, 0.776, 11.126], [9.1, 0.181, 12.349], [7.849, 1.303, 7.86], [10.303, 8.498, 8.16], [2.657, 5.803, 8.42], [1.626, 6.043, 9.664], [7.112, 9.356, 7.478], [8.732, 4.411, 6.272], [4.313, 8.902, 7.657], [8.168, 8.371, 5.245], [0.998, 1.716, 9.354], [2.293, 0.08, 11.891], [0.033, 8.075, 9.724], [4.19, 2.051, 7.796], [7.878, 3.098, 5.78], [4.541, 11.147, 18.965], [4.598, 1.815, 20.831], [3.976, 6.1, 14.844], [6.938, 9.393, 18.448], [1.158, 5.398, 24.476], [7.884, 4.316, 20.095], [4.66, 5.398, 24.476], [1.159, 10.647, 24.477], [9.911, 2.989, 22.467], [1.013, 5.774, 16.977], [5.116, 5.188, 17.184], [8.16, 10.646, 24.476], [8.231, 11.106, 19.08], [4.49, 5.914, 18.992], [6.466, 8.342, 20.347], [4.661, 10.647, 24.477], [2.937, 8.495, 20.324], [6.41, 10.964, 22.657], [6.408, 2.991, 22.467], [9.911, 10.964, 22.656], [8.223, 7.093, 20.809], [9.924, 7.204, 18.863], [1.153, 5.839, 19.016], [2.909, 9.496, 24.048], [4.656, 8.207, 24.414], [1.199, 1.825, 20.673], [9.911, 4.247, 24.049], [8.101, 9.637, 20.577], [4.66, 6.832, 22.946], [8.162, 5.398, 24.477], [8.162, 8.205, 24.417], [4.661, 2.957, 24.424], [9.891, 8.497, 20.382], [2.91, 5.716, 22.658], [0.308, 11.021, 16.007], [1.113, 4.344, 20.538], [9.911, 5.711, 22.654], [6.41, 4.247, 24.05], [9.911, 9.496, 24.048], [2.843, 9.928, 18.8], [1.16, 8.205, 24.421], [4.661, 1.585, 22.951], [2.904, 8.242, 22.463], [2.901, 7.206, 18.787], [1.161, 2.956, 24.423], [1.154, 9.707, 20.555], [8.298, 5.965, 18.937], [9.85, 5.087, 16.215], [2.912, 2.994, 22.469], [4.593, 7.108, 20.803], [9.845, 3.298, 20.278], [2.91, 4.249, 24.052], [2.844, 4.683, 18.81], [8.055, 0.732, 16.928], [2.926, 3.27, 20.279], [6.411, 5.714, 22.659], [6.411, 8.24, 22.465], [6.38, 3.007, 20.427], [8.184, 5.848, 16.948], [1.19, 7.158, 20.777], [5.256, 7.914, 16.593], [8.161, 1.582, 22.95], [1.16, 6.834, 22.947], [6.4, 6.792, 19.009], [5.049, 10.632, 16.99], [8.16, 2.955, 24.419], [1.162, 1.584, 22.95], [4.83, 9.587, 20.276], [8.162, 6.831, 22.948], [9.913, 8.24, 22.465], [6.41, 9.497, 24.047], [2.911, 10.968, 22.66], [9.773, 3.141, 16.02], [9.936, 9.895, 18.827], [8.317, 9.765, 14.62], [10.096, 5.965, 14.413], [1.798, 8.328, 15.569], [5.584, 6.224, 15.68], [9.265, 1.266, 15.435], [3.776, 5.265, 12.075], [9.922, 4.652, 18.704], [9.768, 1.932, 18.872], [1.082, 11.027, 19.061], [5.14, 0.841, 13.967], [8.165, 1.853, 20.845], [2.6, 3.274, 15.881], [6.394, 1.658, 18.932], [6.518, 9.519, 16.605], [3.165, 2.049, 18.708], [4.856, 4.332, 20.226]]}, "run_times": ["melt and quench of 2 cells with the learned potential PET-MAD, 64 runs (162 atoms): 2,031 to 5,428 s each on 4 vCPUs (AMD EPYC, Intel Xeon).", "r²SCAN relaxation, 127 runs (162 atoms): 138 to 1,164 s each on 16 vCPUs (AMD EPYC, Intel Xeon).", "HSE06 single point, 4 runs (162 atoms): 661 to 1,314 s each on 16 vCPUs (AMD EPYC, Intel Xeon)."]}